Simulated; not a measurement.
{"formula": "RbNiF3", "space_group": "Pm-3m", "property": "lattice thermal conductivity", "of": {"temperature_K": 600}, "method": {"name": "the phonons' Boltzmann equation with three-phonon, four-phonon and isotope scattering but none by spins, and wave-like tunnelling between branches, on forces from r²SCAN+U", "program": "The DFT code, phono3py 4.13 and FourPhonon 1.3, with our own scripts for the force constants", "known_error": "In our tests near 300 K, some in PBEsol, crystals that were too anharmonic for this method or had imaginary modes came out at 0.3 to 4 times the measured value."}, "notes": ["The crystal is taken as perfectly ordered, and any mixing of its elements on one kind of site, as in a solid solution, would usually lower the conductivity, and greatly if their masses differ widely.", "The forces are those of the antiferromagnetic state that was calculated, at 0 K. Heat that the spins carry is left out, and so is their scattering of phonons. That scattering would lower the lattice's part, above all where the spins are disordered. In our test at 300 K, MnF₂, MnO and MnTe, and NiO and Fe₂O₃ with a U, came out at 0.7 to 1.4 times their measured conductivities, but Cr₂O₃ at 3.4 times.", "Wavevectors q are in the reciprocal axes of the conventional cell.", "The remaining notes are on the crystal's structure and ground state.", "In our tests on five chlorides and bromides, the gap in r²SCAN with a U was up to 1.5 eV too narrow. We have tested no fluoride, whose gap may be several eV too narrow.", "r²SCAN+U can choose the wrong magnetic order, or give one to a crystal that really has none."], "caution": "Some of these results are doubtful; see the notes after them.", "structure": {"cell": {"a": 4.078}, "sites": [["Rb", "1a", 0, 0, 0], ["Ni", "1b", 0.5, 0.5, 0.5], ["F", "3c", 0, 0.5, 0.5]], "relaxed_in": "r²SCAN+U (U = 2.4 eV on Ni)", "starting_structure": "a calculated one from the Materials Cloud three-dimensional crystals database, as copied in the data set Massive Atomic Diversity"}, "values": {"conductivity_W_per_m_K": null}, "ground_state": {"method": "r²SCAN+U", "program": "dft", "energy_above_hull_meV_per_atom": 0, "magnetic_order": "antiferromagnetic"}, "notes_on_the_results": {"notes": ["The conductivity isn't settled, since in displacements as large as thermal motion's at 600 K the cubic forces are 35.9% of the harmonic ones, and we trust force constants of the lattice at rest only up to 30%. Its phonons' widths are on average 6.5% of their frequencies. The fitted force constants give no imaginary phonon.", "The solution itself came to 2.31 W/(m K), as a mean over directions. That and the figures below may be far off, and count as no values. In our tests, crystals that were too anharmonic mostly came out at 0.4 to 0.9 times their measured conductivities, but CuI at 4 times. The force constants were fitted to the forces in 46 randomly displaced supercells, with Born charges found by perturbation theory with PBEsol+U, on the crystal as relaxed in that, with a U of 6.2 eV on Ni.", "The heat capacity is 2.96 MJ/(m³ K). In displacements as large as classical thermal motion's, the cubic forces are 36% of the harmonic ones. The strongest bonds set that figure, which says little of a loosely held atom. Over all the modes, most of which carry little heat, the phonons' widths are on average 6.5% of their frequencies. Four-phonon collisions make 17% of the scattering of those that carry the heat.", "Half of the heat is carried by phonons below 78 cm⁻¹, and nine tenths below 230, in a spectrum that reaches 497. Half is carried by free paths of over 4.9 nm, in modes that hold 1.9% of the heat capacity. Half is carried by phonons that are faster than 2.7 km/s, and half by those that live longer than 1.9 ps. These medians follow whichever modes still carry the heat, so more scattering can raise them.", "By frequency, in steps of 50 cm⁻¹ from zero, the shares of the heat are 32, 29, 9, 14, 7, 3 and 3%, with 2% above 350. By branch, counted from the lowest at each wavevector, the first 6 carry 21, 20, 23, 4, 8 and 6%, and the other 9 together 18%.", "These are the 8 modes with the largest shares of the heat on this mesh of 2,197 wavevectors, each with its number of equivalent wavevectors, its frequency, speed and lifetime, and their joint share: branch 3 at q = (1/13, 1/13, 0), ×12, 47 cm⁻¹, 5.1 km/s, 7.7 ps, 5.4%; branch 3 at q = (1/13, 0, 0), ×6, 34 cm⁻¹, 5.3 km/s, 11 ps, 4.8%; branch 1 at q = (1/13, 1/13, 0), ×12, 27 cm⁻¹, 3.0 km/s, 14 ps, 3.4%; branch 2 at q = (1/13, 0, 0), ×6, 19 cm⁻¹, 3.0 km/s, 24 ps, 3.3%; branch 1 at q = (1/13, 0, 0), ×6, 19 cm⁻¹, 3.0 km/s, 24 ps, 3.3%; branch 3 at q = (2/13, 1/13, 0), ×24, 72 cm⁻¹, 4.5 km/s, 3.1 ps, 2.6%; branch 3 at q = (1/13, 1/13, 1/13), ×8, 57 cm⁻¹, 5.0 km/s, 5.4 ps, 2.1%; branch 2 at q = (1/13, 1/13, 0), ×12, 28 cm⁻¹, 3.0 km/s, 8.4 ps, 2.0%. The modes nearest Γ also stand for the longer waves that the mesh misses, so their shares, and those of the lowest frequencies, depend on the mesh. The four-phonon rates are sampled at random, so the lifetime and share of a mode that is scattered mostly that way can be far off.", "It would be 21% higher without four-phonon scattering, the same with one isotope of each element, and the same by relaxation times. Tunnelling between modes gives 14% of it, or 0.33 W/(m K), which is left out of the shares of the heat above. Our own correction for the longest sound waves, which phono3py's mesh samples poorly, gives 9% of the conductivity. In grains of 100 nm, whose walls scatter every phonon, it is 2.04 W/(m K), or 88% as much. That includes 0.33 W/(m K) of tunnelling, which was calculated again with the walls' scattering added to the modes' widths. Of the heat in those grains, tunnelling aside, half is carried below 89 cm⁻¹ and nine tenths below 245, and the lowest three branches carry 59%. Tunnelling isn't calculated again for the mean values without four-phonon scattering and with one isotope of each element, but is held at 0.33 W/(m K).", "By the fitted force constants, the lowest optical mode at Γ is 133 cm⁻¹, with 56% of its kinetic energy on Rb, 30% on Ni and 14% on F; and the lowest mode of the waves that double the cell, at X, is 95 cm⁻¹, moving the atoms mostly across the wavevector, with 96% of its kinetic energy on Rb. A mode can be low because its atoms are heavy, so these shares needn't show which atom is held most loosely.", "At 600 K its phonons are strongly damped. Heat then also shifts their frequencies, which is left out, and can change the value by a third or more.", "A separate calculation of its harmonic spectrum, by frozen waves, found no imaginary mode at its own wavevectors."]}, "run_times": {"this_property": ["Drawing of randomly displaced supercells: 1 s on 4 vCPUs (AMD EPYC).", "r²SCAN+U single point, 44 runs (spin-polarised): from 10 s (50 atoms, 6 k-points) to 23 s (50 atoms, 12 k-points) on 16 vCPUs (AMD EPYC), summing to 11 min.", "r²SCAN+U single point, 6 runs (30 atoms, 9 k-points, spin-polarised): 19 to 23 s each on 4 vCPUs (AMD EPYC), summing to 2.0 min.", "PBEsol+U single point, 2 runs (10 atoms, spin-polarised): 5 s (4×4×4 k-mesh) and 7 s (7×7×7 k-mesh) on 4 vCPUs (AMD EPYC).", "PBEsol+U relaxation (10 atoms, 4×4×4 k-mesh, spin-polarised, 5 steps): 7 s on 4 vCPUs (AMD EPYC).", "PBEsol+U single point with band energies, 3 runs (10 atoms, 7×7×7 k-mesh, spin-polarised): from 8 s (bands at 11 k-points) to 10 s (bands at 34 k-points) on 4 vCPUs (AMD EPYC), summing to 27 s.", "PBEsol+U DFPT permittivity and Born charges with their ground state (10 atoms, 4×4×4 k-mesh, further k-points of its own for the field's response, spin-polarised): 22 s on 4 vCPUs (AMD EPYC).", "phono3py and FourPhonon, phonon Boltzmann transport with three-phonon scattering and randomly sampled four-phonon processes, after a fit of force constants to given forces (5 atoms, 2,197 three-phonon q-points): 68 s on 16 vCPUs (AMD EPYC).", "Together these used 3.4 vCPU-hours."]}}